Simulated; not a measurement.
{"formula": "CaLa3Sn2", "space_group": "Ibam", "property": "relaxed structure and formation energy", "method": {"name": "r²SCAN", "program": "dft", "known_error": "On alloys and other crystals with few anions or none in our tests, it missed measured formation enthalpies by 0.05 eV per atom and volumes by 1.5% on average. Its competing phases and elements may have used any of our builds. Put on one zero, their energies agreed within 0.13 meV per atom in nine of ten, but about one magnetic run in fifty ended in another state."}, "notes": ["A learned potential took the relaxation's first steps, and DFT finished it. No distortion of lower symmetry was looked for, except any that an order of spins or orbitals brings, so the crystal may be unstable against one.", "The values with spin–orbit coupling rest on a further run, with no atom moved and the spins started along c. All the others leave it out.", "The hull is built from a list of measured and predicted phases of these elements, in the same method. Most of those were relaxed by a learned potential and then loosely by DFT, which in a few left the potential's cell as it was.", "The states at the Fermi level are averaged over about 0.1 eV.", "A label such as La1 counts that element's sites, in the structure's order.", "The formation energy is relative to fcc Ca, double hcp La and grey Sn.", "Our list of phases has no other structure of this formula, so none was compared.", "r²SCAN puts grey tin, the reference for Sn, about 0.1 eV per atom too far below white tin, the metal (against the real difference in Mehl et al., arXiv:2010.07168). So a metal's formation energy can be about 0.1 eV too high for each Sn atom, as our fit to measured intermetallics also finds, with a wide scatter. That changes its energy above the hull only where elemental Sn is a competing phase.", "r²SCAN can give a metal moments that are too large, or that the real one lacks, and can choose the wrong order."], "structure": {"cell": {"a": 6.824, "b": 17.801, "c": 6.723}, "sites": [["Ca", "4a", 0, 0, 0.25], ["La", "4b", 0.5, 0, 0.25], ["La", "8j", 0.2493, 0.3194, 0], ["Sn", "8j", 0.2462, 0.132, 0]], "relaxed_in": "r²SCAN", "before_relaxation": {"source": "a calculated one from the Alexandria database", "space_group": "Ibam", "cell": {"a": 6.801, "b": 17.807, "c": 6.692}, "sites": [["Ca", "4a", 0, 0, 0.25], ["La", "4b", 0.5, 0, 0.25], ["La", "8j", 0.2484, 0.3198, 0], ["Sn", "8j", 0.247, 0.1331, 0]]}}, "values": {"formation_energy_eV_per_atom": -0.735, "energy_above_hull_meV_per_atom": 18, "cohesive_energy_eV_per_atom": 4.13, "band_gap_eV": 0.0, "states_at_fermi_level_per_eV_per_atom": 0.38, "unenhanced_sommerfeld_coefficient_mJ_per_K2_per_mol_of_atoms": 0.9, "density_g_per_cm3": 5.65, "volume_Å3_per_atom": 34.02, "magnetic_order": "ferromagnetic", "kind_of_order_is_decided_in_this_method": true, "net_moment_μB_per_formula_unit": 2.95, "formation_energy_with_spin_orbit_eV_per_atom": -0.738, "band_gap_with_spin_orbit_eV": 0.0, "states_at_fermi_level_with_spin_orbit_per_eV_per_atom": 0.38, "dimensions_of_bonding": 3, "is_polar": false, "nearest_neighbours_Å": {"Ca–Sn": 3.34, "La–Sn": 3.34, "La–La": 3.36}, "neighbours": {"Ca": "4 Sn at 3.34 Å, 2 Ca at 3.36 Å and 6 La (2 at 3.41 and 4 at 4.01 Å)", "La1": "6 La (2 at 3.36 and 4 at 4.01 Å), 4 Sn at 3.37 Å and 2 Ca at 3.41 Å [distorted cuboctahedron]", "La2": "5 Sn at 3.34 to 3.54 Å, 6 La (2 at 4.01, 2 at 4.17 and 2 at 4.21 Å) and 2 Ca at 4.01 Å", "Sn": "7 La at 3.34 to 3.54 Å and 2 Ca at 3.34 Å"}, "lowest_mixture_of_other_formulas": [{"formula": "CaLaSn", "space_group": "I4/mmm", "share_of_atoms": 0.5, "formation_energy_eV_per_atom": -0.766, "structure_is_by_analogy": true}, {"formula": "La5Sn3", "space_group": "P6_3/mcm", "share_of_atoms": 0.333, "formation_energy_eV_per_atom": -0.832, "structure_is_from": "the Materials Project"}, {"formula": "La3Sn", "space_group": "Pm-3m", "share_of_atoms": 0.167, "formation_energy_eV_per_atom": -0.556, "structure_is_from": "the Materials Project"}], "energy_above_that_mixture_meV_per_atom": 18}, "run_times": {"relaxation_and_ground_state": ["The learned potential PET-MAD, first guess at the structure, which DFT may not use (12 atoms): 10 s on 4 vCPUs (AMD EPYC).", "r²SCAN single point, 2 runs (12 atoms): 13 s (24 k-points, spin-polarised) and 32 s (120 k-points, light settings) on 4 vCPUs.", "r²SCAN single point, 16 runs (spin-polarised): from 20 s (12 atoms, 120 k-points, light settings) to 4.1 min (24 atoms, 60 k-points, light settings) on 16 vCPUs, summing to 20 min.", "r²SCAN relaxation, 2 runs (spin-polarised): 16 s (12 atoms, 120 k-points, 5 steps) and 67 s (24 atoms, 60 k-points, 4 steps) on 16 vCPUs.", "r²SCAN single point with band energies (12 atoms, 240 k-points, bands at 98 k-points, spin-polarised): 67 s on 16 vCPUs (Intel Xeon).", "r²SCAN single point with density of states (12 atoms, 64 k-points, 512-point k-mesh for the density of states, spin-polarised): 17 s on 16 vCPUs (AMD EPYC).", "r²SCAN+SOC single point with density of states (12 atoms, 64 k-points, 512-point k-mesh for the density of states): 73 s on 16 vCPUs (AMD EPYC).", "Together these used 6.5 vCPU-hours."]}}